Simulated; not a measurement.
{"property": "capture of carriers at a defect's level", "host": "3C-SiC", "formula": "SiC", "space_group": "F-43m", "defect": "Ir on a site of Si", "symbol": "Ir_Si", "level": "(+1/0)", "series": ["Capture at the levels of Ir_Si in 3C-SiC", "Capture at the (+1/0) level of Ir_Si in 3C-SiC, alone and with a neighbouring defect", "Capture at the (+1/0) level of defects on a site of Si in 3C-SiC", "Capture at the (+1/0) level of Ir on a group-IV site, in several hosts"], "method": "Every value is calculated by DFT, and not measured, in our plane-wave PAW DFT code. Each is under its method's name: the screened hybrid HSE06; DD-r²SCAN, which is r²SCAN with a share of 1/ε∞ = 0.153 of unscreened exact exchange; the middle-range hybrid HISS; or plain r²SCAN, whose gap is too narrow. The cell has 216 sites, on r²SCAN's lattice, with a shifted 2×2×2 k-mesh and smooth cutoffs centred on 390 eV (HSE06 and HISS) and 570 eV (DD-r²SCAN and r²SCAN). Each charge's start came from a search of many sites, shapes and spins in r²SCAN and HSE06. HSE06 relaxed those starts. To find two states that a downhill path joins, one charge's structure is then given the other charge and relaxed. Each method relaxed both states at those spins, and followed each along the line through the minima, with closed shells kept unpolarised. Lower electronic states were searched for at both minima's structures, and not at the other points. The points take a looser SCF tolerance than the default, which moved a test's energy by under 0.2 meV. Where the carrier leaves its orbital on the defect, the difference of the two curves is extended as a straight line. Levels have Kumagai and Oba's correction (Phys. Rev. B 89, 195205), and count from that method's own band edges. The ions beyond the cell are added, as a second vibration that a point charge displaces, to the relaxation energies, Huang–Rhys factors, light, barriers and cross-sections. Cross-sections follow Alkauskas, Yan and Van de Walle (Phys. Rev. B 90, 075202), on each method's anharmonic curves. All take HSE06's electron–phonon coupling with the bands within 26 meV of the edge, uncorrected for the cell's charge, and a point charge's Sommerfeld factor at HSE06's harmonic mean mass. That analysis is by our own code. There is no spin–orbit coupling, dispersion term, vibrational entropy or narrowing of the gap by vibrations.", "lab_check": {"result": "This kind missed most of the marks that were set before it was compared with measurements. Only its levels passed. The figures are HSE06's, mostly for Si, Ge and GaN, and no gate oxide or silicon nitride was checked.", "levels": "Passed in HSE06 and DD-r²SCAN, and missed in the other two. 55 of 57 were found, and missed by 0.13 eV on average (10% of the gap), and by up to 0.67. DD-r²SCAN's missed by 0.13, HISS's by 0.18 and r²SCAN's by 0.28. Differences within a host missed by 0.14 eV, which is 90% of their mean size, though those over 0.2 eV had the right sign in 93% of pairs. The only three in oxides (Ga₂O₃ and ZnO) were all about 0.4 eV too shallow (34 to 71% of their depth). HSE06's gaps of GaN and AlN are 8% too narrow, and the other hybrids' 5 to 16% too wide. Oxides' gaps may be further off.", "relaxation_energies": "Missed. 20 were too large by 0.17 eV on average (53% of the measured mean), as an offset and not a factor, and the other hybrids' were larger still. In GaN about 0.07 eV of that comes from how the measured ones are defined. Changes within a host were good to 28%, and those over 0.1 eV had the right sign in 96% of pairs. Ten phonon energies were 37% too low, largely as they leave out the ions beyond the cell.", "light": "Missed. All 16 energies were too low, by 0.45 eV on average (17%; DD-r²SCAN's missed by 12% and HISS's by 11%) and by up to 1.3 in ZnO, though changes over 0.2 eV within a host all had the right sign. Ten widths in GaN were within 11% on average, but their order was unreliable.", "cross_sections": "Missed badly. 30 of 44 got a value. The 16 that release under three times their relaxation energy were off by a median factor of 10, and by up to 10⁵. The other 14 were off by a median factor of about 6,000, and by up to 10¹⁰ or more, nearly all too low, as were all 7 at attractive centres.", "barriers": "Missed. The cross-sections' own had a value for only 11, which missed by 0.02 eV on average, or as much as their size. Of the 16 classical barriers on the curves, 8 were under 0.1 eV, and the rest were 0.12 to 2.3 eV. So a high barrier or a small cross-section here doesn't show that the real capture is slow."}, "known_error": "A random sample, of 69 levels of 25 defects, was repeated in HSE06 in a cell about twice as large, at one k-point. In gaps over 2 eV the levels moved by 0.3% of the gap on average, the relaxation energies by 1.5% of their mean and the barriers by 5% of theirs. In narrower gaps those were 1.3%, 7% and 27%, the last mostly in a few cases. Cross-sections typically moved under twofold, but at worst by over 10⁵ (in Ge). By the later, fuller set of those repeats, about one in nine distances between the minima, and one in seven Huang–Rhys factors, moved by 10% or more. Searching 26 crossings in all coordinates changed their barriers by about 20% of their mean, and lowered 5 by over 0.1 eV. In a small cell, VASP's HSE06 repeated 172 sums of the two relaxation energies to 0.3% of their mean in the wider gaps, and to 0.5% in the narrower. In one more it ended in another electronic state, and was 55% higher. A barrier that rests on an extended curve is rough. Searching 47 defects again, with three times the random moves, found a state that was over 0.1 eV lower at 5 of their 154 stable charges (3%), all in oxides.", "definitions": "Q is the mass-weighted distance along the straight line from the higher charge's minimum (x = 0) to the lower's (x = 1). A charge's relaxation energy is its energy at the other's structure above its own minimum. Its phonon energy is from the cell's curvature along Q about that minimum, and its Huang–Rhys factor counts the phonons in its relaxation. A barrier on the curves is the least classical energy at which the two states meet, with the carrier at its band's edge. Tunnelling or a crossing off the line can make a real activation energy far lower, and a repulsive centre's field adds to it. Marcus's is (released − λ)²/4λ, for the mean relaxation energy λ, where the two are within twofold. A capture is inverted if it releases more than the final charge's relaxation energy. Light's energies are vertical ones, between the level and that band's edge. They're given where they lie in the gap and both charges keep the carrier on the defect, and don't show that it glows. A width is at half height, for a Gaussian. It takes one vibration along the line for all those in the cell, and so is narrower than they would give wherever soft and stiff ones both take part. A cross-section is for direct capture by many phonons alone, into one final structure, and is the coefficient over √(3kT/m), with the density-of-states mass. It leaves out capture through excited or hydrogen-like states, other vibrations, Auger capture and light, so a real one can be far larger. The carrier is taken to be in its band, though many oxides trap holes by themselves. A host's atom between the sites, with an empty site beside it, has sometimes just swung aside by about 1 Å, with its bonds whole. A small v is a vacancy.", "notes_with_values_in_HSE06_unless_they_name_another_method": ["Some of these results are doubtful; see the notes after them."], "band_gap_eV": {"HSE06": 2.23, "DD-r²SCAN": 2.6, "HISS": 2.75, "r²SCAN": 1.72}, "level_above_valence_band_eV": {"HSE06": 1.85, "DD-r²SCAN": 2.02, "HISS": 2.12, "r²SCAN": 1.52}, "distance_between_the_minima_u½Å": {"HSE06": 0.7, "DD-r²SCAN": 0.7, "HISS": 0.72, "r²SCAN": 0.64}, "longest_move_of_an_atom_Å": {"HSE06": 0.06, "DD-r²SCAN": 0.06, "HISS": 0.06, "r²SCAN": 0.05}, "part_of_each_relaxation_energy_from_ions_beyond_the_cell_eV": 0.08, "states": [{"charge": 1, "net_spin_μB": 0, "structure_in_HSE06": "One Ir lies on a 4-fold site of Si, with 4 C at 1.97 Å.", "relaxation_energy_eV": {"HSE06": 0.3, "DD-r²SCAN": 0.31, "HISS": 0.34, "r²SCAN": 0.26}, "phonon_energy_meV": {"HSE06": 61, "DD-r²SCAN": 62, "HISS": 64, "r²SCAN": 60}, "Huang_Rhys_factor": {"HSE06": 4.2, "DD-r²SCAN": 4.3, "HISS": 4.7, "r²SCAN": 3.6}}, {"charge": 0, "net_spin_μB": 1, "structure_in_HSE06": "One Ir lies on a 4-fold site of Si, with 4 C at 2.00 Å.", "relaxation_energy_eV": {"HSE06": 0.29, "DD-r²SCAN": 0.28, "HISS": 0.33, "r²SCAN": 0.24}, "phonon_energy_meV": {"HSE06": 62, "DD-r²SCAN": 63, "HISS": 66, "r²SCAN": 59}, "Huang_Rhys_factor": {"HSE06": 4.1, "DD-r²SCAN": 3.8, "HISS": 4.4, "r²SCAN": 3.3}}], "electron_capture": {"reaction": "Ir_Si(+1) + e⁻ → Ir_Si(0)", "centre": "attractive", "energy_released_eV": {"HSE06": 0.38, "DD-r²SCAN": 0.59, "HISS": 0.63, "r²SCAN": 0.21}, "barrier_rests_on_an_extended_curve_in": "HSE06, DD-r²SCAN and HISS", "barrier_on_the_curves_eV": {"HSE06": 0.01, "HISS": 0.06, "r²SCAN": 0.0}, "Marcus's_barrier_eV": {"HSE06": 0.01, "DD-r²SCAN": 0.07, "HISS": 0.07, "r²SCAN": 0.0}, "emitted_light_eV": {"HSE06": 0.09, "DD-r²SCAN": 0.31, "HISS": 0.31}, "absorbed_light_that_frees_the_carrier_eV": {"HSE06": 0.68, "DD-r²SCAN": 0.89, "HISS": 0.97, "r²SCAN": 0.46}, "doubts_on_the_cross_section": "A value over 1.4e-13 cm² passes what s-wave scattering allows at 300 K, so it only shows that the capture is very fast.", "direct_multiphonon_cross_section_at_300_K_cm²": {"HSE06": 2.7e-13, "DD-r²SCAN": 6e-14, "HISS": 1.1e-13, "r²SCAN": 2.5e-13}, "its_range_among_the_hybrids_in_decades": 0.7, "in_HSE06": {"coupling_eV_per_u½Å": 0.15, "coupling_taken_at": "Ir_Si(0)", "Sommerfeld_factor_at_300_K": 8.8, "coefficient_at_300_K_cm³_per_s": 5.5e-06, "cross_section_cm²": {"150 K": 5.3e-13, "450 K": 1.8e-13}, "its_activation_energy_near_300_K_eV": -0.03}}, "hole_capture": {"reaction": "Ir_Si(0) + h⁺ → Ir_Si(+1)", "centre": "neutral", "energy_released_eV": {"HSE06": 1.85, "DD-r²SCAN": 2.02, "HISS": 2.12, "r²SCAN": 1.52}, "barrier_on_the_curves_eV": {"DD-r²SCAN": "over 2.5", "HISS": "over 2.5"}, "Marcus's_barrier_eV": {"HSE06": 2.05, "DD-r²SCAN": "over 2.5", "HISS": 2.41, "r²SCAN": 1.64}, "emitted_light_eV": {"HSE06": 1.55, "DD-r²SCAN": 1.71, "HISS": 1.78, "r²SCAN": 1.26}, "its_width_at_0_K_eV": {"HSE06": 0.36, "DD-r²SCAN": 0.36, "HISS": 0.38, "r²SCAN": 0.34}, "absorbed_light_that_frees_the_carrier_eV": {"HSE06": 2.14, "DD-r²SCAN": 2.3, "HISS": 2.45}, "doubts_on_the_cross_section": "In HSE06 the capture releases over three times its relaxation energy, where one vibration gives far too little, and other routes usually take over.", "direct_multiphonon_cross_section_at_300_K_cm²": {"HSE06": "under 1e-24", "DD-r²SCAN": "under 1e-24", "HISS": "under 1e-24", "r²SCAN": 1.2e-22}, "in_HSE06": {"coupling_eV_per_u½Å": 0.023, "coupling_taken_at": "Ir_Si(0)", "Sommerfeld_factor_at_300_K": 1.0}}, "agreement_between_methods": {"the_level_lies": {"in the gap's upper half": "HSE06, DD-r²SCAN, HISS and r²SCAN"}, "the_lower_barrier_on_the_curves_is": {"the electron's": "HSE06, DD-r²SCAN, HISS and r²SCAN"}, "the_electron's_capture_is": {"inverted": "HSE06, DD-r²SCAN and HISS", "not inverted": "r²SCAN"}, "the_hole's_capture_is": {"inverted": "HSE06, DD-r²SCAN, HISS and r²SCAN"}, "range_of_λ_among_the_hybrids_as_percent_of_its_mean": 12}, "atoms_in_HSE06": {"orbital_that_takes_the_carrier": "By Löwdin's projections at x = 0.5 and one k-point, which can make like atoms differ, it has 30% on Ir1 (mostly d), 8% on C1 (mostly p), 8% on C3 (mostly p), 8% on C2 (mostly p) and 8% on C4 (mostly p), and 5% on the half of the atoms that is furthest from the defect.", "bonds_and_near_distances_that_change_most_Å_from_+1_to_0": ["C3–Si2 1.906 → 1.867", "C2–Si1 1.906 → 1.867", "Si6–C4 1.906 → 1.867", "C4–Si4 1.906 → 1.867", "Si3–C1 1.906 → 1.867", "Si5–C3 1.906 → 1.867"], "columns": "atom | place at x = 0, in Å from the defect's middle | move to x = 1, in Å | moments at x = 0 and 1, in μB | Bader charges likewise", "nearest_atoms": ["Ir1 | 0.00 0.00 0.00 | 0.00 0.00 0.00 | 0.00 0.37 | 0.64 0.55", "C1 | 1.14 -1.14 -1.14 | 0.00 0.00 -0.05 | 0.00 0.05 | -2.15 -2.27", "C2 | -1.14 -1.14 1.14 | 0.00 0.00 0.06 | 0.00 0.05 | -2.15 -2.27", "C3 | 1.14 1.14 1.14 | 0.00 0.00 0.06 | 0.00 0.05 | -2.15 -2.27", "C4 | -1.14 1.14 -1.14 | 0.00 0.00 -0.06 | 0.00 0.05 | -2.15 -2.27", "Si1 | 0.02 -2.21 2.21 | -0.01 0.01 0.01 | 0.00 0.02 | 2.84 2.85", "Si2 | 2.21 -0.02 2.21 | -0.01 0.01 0.01 | 0.00 0.02 | 2.84 2.85", "Si3 | -0.02 -2.21 -2.21 | 0.01 0.01 -0.01 | 0.00 0.02 | 2.84 2.85", "Si4 | 0.02 2.21 -2.21 | -0.01 -0.01 -0.01 | 0.00 0.02 | 2.84 2.85", "Si5 | -0.02 2.21 2.21 | 0.01 -0.01 0.01 | 0.00 0.02 | 2.84 2.85", "Si6 | -2.21 -0.02 -2.21 | 0.01 0.01 -0.01 | 0.00 0.02 | 2.84 2.85"]}, "curves_in_HSE06": {"columns": "x | Q in u½Å | the cell's energy in eV above its own minimum, of Ir_Si(+1) | of Ir_Si(0). Brackets mark a point that the curve leaves out, as one charge's electrons are changing their state there or before it, and a dash one that wasn't obtained.", "points": ["-3.55 | -2.47 | 2.595 | –", "-2.59 | -1.80 | 1.396 | –", "-1.68 | -1.17 | 0.597 | –", "-0.81 | -0.56 | 0.138 | (0.496)", "0.00 | 0.00 | 0.000 | 0.212", "0.25 | 0.17 | 0.013 | 0.121", "0.50 | 0.35 | 0.054 | 0.054", "0.75 | 0.52 | 0.121 | 0.014", "1.00 | 0.70 | 0.216 | 0.000", "1.80 | 1.25 | 0.706 | 0.145", "2.62 | 1.83 | 1.510 | 0.607", "3.45 | 2.40 | 2.630 | 1.406", "4.31 | 3.00 | 4.132 | 2.606"]}, "host_crystal": {"primitive_cell_Å": ["2.1783 -2.1783 0.0000", "-2.1783 0.0000 -2.1783", "2.1783 2.1783 0.0000"], "supercell_matrix": [[-3, 0, 3], [-3, 0, -3], [-3, -6, -3]], "nearest_image_Å": 13.1, "means_over_directions_in_r²SCAN": {"optical_permittivity": 6.55, "static_permittivity": 9.86, "mean_longitudinal_optical_phonon_meV": 121}, "masses_of_one_band_and_valley_in_HSE06": {"electron": {"density_of_states": 0.32, "harmonic_mean": 0.28}, "hole": {"density_of_states": 1.7, "harmonic_mean": 0.46}}}, "notes_on_the_results": {"notes_with_values_in_HSE06_unless_they_name_another_method": ["In HISS the carrier changes its orbital on the defect between the minima. The curves keep to one orbital, so barriers beyond that change are less sure."]}, "run_times": ["HSE06 relaxation and search for lower electronic states in our DFT code, 3 runs (216 atoms): 30 to 40 s each on one H100.", "HSE06 in our DFT code: both charges' relaxations, the points of both curves, and the searches for lower electronic states (216 atoms): 360 s on one H100.", "HSE06 relaxation of the perfect supercell, and band edges in the primitive cell, in our DFT code (216 atoms): 14 s on one H200.", "HSE06 electron–phonon couplings with the band edges in our DFT code (216 atoms): 113 s on one H100.", "DD-r²SCAN in our DFT code: both charges' relaxations, the points of both curves, and the searches for lower electronic states (216 atoms): 670 s on one H100.", "DD-r²SCAN relaxation of the perfect supercell, and band edges in the primitive cell, in our DFT code (216 atoms): 22 s on one H100.", "HISS in our DFT code: both charges' relaxations, the points of both curves, and the searches for lower electronic states (216 atoms): 374 s on one H100.", "HISS relaxation of the perfect supercell, and band edges in the primitive cell, in our DFT code (216 atoms): 27 s on one H200.", "r²SCAN in our DFT code: both charges' relaxations, the points of both curves, and the searches for lower electronic states (216 atoms): 2,385 s on 32 vCPUs (AMD EPYC 9755).", "r²SCAN relaxation of the perfect supercell, and band edges in the primitive cell, in our DFT code (216 atoms): 56 s on 32 vCPUs (AMD EPYC 9755)."]}